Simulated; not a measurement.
{"series": "dissociative adsorption, as the crystal changes (reaction: Ga(CH₃)₃(g) → Ga(CH₃)₂* + CH₃*; face: (001)-2×1; cover of the other sites: H; site: the two atoms of one dimer)", "what_changes": "the crystal", "about": "These values are gathered from the members' own records, and the series may have further members that aren't given here. A pair of members is compared in the methods that have both. The methods disagree on it if two put it in opposite orders, each by more than any stated margin, and it's otherwise too close to tell if one is within that margin. Signs are counted likewise. A percentage is null where the mean size is within the margin. Agreement between methods doesn't show that they're right.", "quantities": [{"quantity": "the reaction energy, in eV", "methods_and_checks": ["Plane-wave PAW DFT on slabs in the DFT code, with no zero-point terms. A learned potential proposed the structures, r²SCAN+rVV10 converged them, and any other method is a single point on those. This sort of step missed our check against measurements. Against 3 measured activation energies of hydrides' and HCl's sticking on Si(001) and Ge(001), with zero-point terms added and the lowest of our mechanisms for each, r²SCAN+rVV10 was off by 0.33 eV on average (98% of their mean size), and too low in each. On the same structures the error was 0.26 eV (77%) in HSE06-D3(BJ), 0.21 eV (62%) in rev-vdW-DF2, 0.19 eV (57%) in RPBE. An apparent activation energy of sticking is only a rough measure of the saddle's energy from the gas. RPBE has no dispersion term, so can put a state that dispersion binds, as it does a large adsorbed molecule, far too high. The methods' agreement is therefore also counted without it. A value “on a cluster” is a hybrid's on the slab, corrected to the named method on a cluster that is cut from it, and so isn't independent of that hybrid's."], "members": [{"member": "Ge, at the two atoms of one dimer (bare Ge and bare Ge)", "r²SCAN+rVV10": -2.2, "HSE06-D3(BJ)": -2.34, "rev-vdW-DF2": -1.83, "RPBE": -1.21, "ωB97M-V on a cluster": -2.3}, {"member": "Si, at the two atoms of one dimer (bare Si and bare Si)", "r²SCAN+rVV10": -2.93, "HSE06-D3(BJ)": -3.06, "rev-vdW-DF2": -2.73, "RPBE": -2.05, "ωB97M-V on a cluster": -3.0}], "agreement": {"margin": 0.03, "all methods but RPBE and ωB97M-V on a cluster": {"on_each_member's_sign": {"agree": 2, "disagree": 0}, "on_each_pair's_order": {"agree": 1, "disagree": 0}}, "all methods": {"on_each_member's_sign": {"agree": 2, "disagree": 0}, "on_each_pair's_order": {"agree": 1, "disagree": 0}}, "HSE06-D3(BJ) against r²SCAN+rVV10": {"on_each_member's_sign": {"agree": 2, "disagree": 0}, "on_each_pair's_order": {"agree": 1, "disagree": 0}, "mean_difference": -0.135, "mean_absolute_difference_as_percent_of_the_mean_size": 5.3, "mean_absolute_difference_in_changes_between_members_as_percent_of_their_mean_size": 1.4}, "rev-vdW-DF2 against r²SCAN+rVV10": {"on_each_member's_sign": {"agree": 2, "disagree": 0}, "on_each_pair's_order": {"agree": 1, "disagree": 0}, "mean_difference": 0.285, "mean_absolute_difference_as_percent_of_the_mean_size": 11.1, "mean_absolute_difference_in_changes_between_members_as_percent_of_their_mean_size": 23.3}, "RPBE against r²SCAN+rVV10": {"on_each_member's_sign": {"agree": 2, "disagree": 0}, "on_each_pair's_order": {"agree": 1, "disagree": 0}, "mean_difference": 0.935, "mean_absolute_difference_as_percent_of_the_mean_size": 36.5, "mean_absolute_difference_in_changes_between_members_as_percent_of_their_mean_size": 15.1}, "ωB97M-V on a cluster against r²SCAN+rVV10": {"on_each_member's_sign": {"agree": 2, "disagree": 0}, "on_each_pair's_order": {"agree": 1, "disagree": 0}, "mean_difference": -0.085, "mean_absolute_difference_as_percent_of_the_mean_size": 3.3, "mean_absolute_difference_in_changes_between_members_as_percent_of_their_mean_size": 4.1}}}]}